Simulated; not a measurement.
{"property": "hyperfine couplings of a paramagnetic defect, as ESR and ENDOR would see them", "host": "rock-salt MgO", "formula": "MgO", "defect": "N on a site of O next to Ti on a site of Mg", "symbol": "N_O–Ti_Mg", "charge": 2, "spin_S": "1/2", "method": "Every coupling is calculated by DFT, and not measured, in the plane-wave PAW program VASP 6.6.1 (a patched build), with the tensors as in Szász, Hornos, Marsman and Gali (Phys. Rev. B 88, 075202). Each is under its method's name: the screened hybrid HSE06; DD-PBE0, an unscreened hybrid with a share of 1/ε∞ = 0.333 of exact exchange (with ε∞ from r²SCAN in our DFT code); the meta-GGA r²SCAN; or the GGA PBEsol. With less exact exchange a trapped carrier tends to spread further. The cell has 160 sites, on r²SCAN's lattice from our DFT code, with the Γ point alone, a cutoff of 405 eV and the PAW files Mg_pv, N, O and Ti_sv. The starting structure and the spin came from an earlier search over sites, shapes and spins, in r²SCAN and HSE06 in our DFT code. HSE06 relaxed it at that spin, aiming at forces under 0.05 eV/Å. Each method was then made self-consistent at that one structure and spin, from HSE06's orbitals. The contact term includes VASP's perturbative term for the core's polarisation at N, O and Ti, which VASP finds with a GGA's potential in every method. It leaves out the frozen core's polarisation at Mg. The calculation is scalar-relativistic, with no spin–orbit coupling, and so has no g shift and no orbital term. It has no vibrations either. Nuclear spins, moments and abundances are from EasySpin's table, after Stone (IAEA INDC(NDS)-0658 and 0650).", "lab_check": "For transition-metal guests' own nuclei, the method missed its check against 28 measured couplings: HSE06's median error in a coupling's size was 39%, with 8 within 30%. DD-PBE0's was 39%, r²SCAN's 51% and PBEsol's 48%. Even the 16 d³ and d⁵ ions of V to Fe, which have little orbital moment, were all too small in size in HSE06, by 30 to 57%. The 5 d⁷ and d⁸ ions of Co, Ni and Cu, whose orbital term is left out, were all too large, by 15 to 216%. For nuclei other than transition-metal guests' own, the method passed its check against 73 measured couplings of 45 centres: HSE06's median error in a coupling's size was 7%, with 65 within 30%. DD-PBE0's was 7%, r²SCAN's 10% and PBEsol's 19%. HSE06's median error in 16 measured quadrupole couplings' sizes was 8%, and 58 of 71 centres had the point group of their source's model. Signs weren't checked, and many of the measured values were read from abstracts or from others' tables. Another 8 measured centres have no finished calculation.", "known_error": "In tests in HSE06 on a few centres, the largest coupling of the atom with the most spin changed by up to 7% in a cell twice as large (5 centres, in SiC, AlN, Si₃N₄ and HfO₂), by up to 3% with a higher cutoff and finer grids (9 centres), and by under 1% when relaxed further (10). In the first two of those tests, weaker couplings changed by up to 11% and 6%. All of those were at the Γ point. For five more centres in smaller cells of InGaZnO₄, In₂O₃ and ZnO, three of them at a mean-value point, the higher cutoff and finer grids changed none by over 4%. In narrower gaps the spin reaches further, and the errors are larger: for Se⁺ in Si, in PBEsol, 512 sites on a mesh changed the nearest Si's coupling by about 20%, and a weaker one by over a factor of two. Each PAW file was tested on a few small radicals or free ions, against all-electron X2C in PySCF in the same functional, with the coupling's operator by our own code. Each isotope below has VASP's error in a for the worst test with s-like spin, and for the worst with pure p or d spin, whose a comes from polarisation alone, where there was such a test. Those errors are percentages of the all-electron HSE06 value, and a positive one lies on the side away from zero. With p or d spin, much of r²SCAN's and PBEsol's difference from HSE06 in a is this error in the core's treatment, so b and the atoms' spins compare the functionals more fairly. The field gradients weren't tested in that way. Quadrupole couplings of B, Zn, Ga, Ge and In may be somewhat off. Searching 61 defects again, with three times the random moves, found a lower state at 7 of their 183 stable charges (4%).", "definitions": "Couplings are for H = S·A·I, with the state's whole spin S, and include the sign of the isotope's magnetic moment. The isotropic part a is the contact term. The axial part b is half of the dipolar principal value of largest size, so an axial tensor has a + 2b along its axis and a − b across it. At g = 2, 28.0 MHz splits a line by 1 mT. Vzz is the electric field gradient's principal value of largest size, and η is |Vxx − Vyy|/|Vzz|. In the methods other than HSE06, b and Vzz are from the principal values whose axes lie nearest to HSE06's. An atom's spin is the net spin, in electrons, of all the space that is nearer to it than to any other atom, so a vacancy's is shared among its neighbours. The parts by angular momentum are those within its PAW sphere, which misses much of a diffuse orbital and can take in some of a neighbour's. Places are in Å from the defect's middle. They and the axes are in the Cartesian frame of the primitive cell below. A small v is a vacancy.", "structure_in_HSE06": {"in_words": "One N lies on a 6-fold site of O, with 1 Ti at 2.00 Å, 5 Mg at 2.18 to 2.25 Å and 4 O at 2.81 to 2.82 Å. One Ti lies on a 6-fold site of Mg, with 5 O at 1.98 to 2.01 Å and 1 N at 2.00 Å. Those two atoms are 2.00 Å apart.", "atoms_as_element_x_y_z_spin": ["N 1.00 0.00 0.00 0.76", "Ti -1.00 0.00 0.00 -0.02", "O -1.00 -1.98 0.00 0.02", "O -1.00 1.98 0.00 0.02", "O -1.00 0.00 -1.98 0.02", "O -1.00 0.00 1.98 0.02", "O -3.01 0.00 0.00 0.00", "Mg 1.15 -0.04 2.18 0.01", "Mg 1.16 0.04 -2.18 0.01", "Mg 1.16 -2.18 0.04 0.01", "Mg 1.16 2.18 -0.04 0.01", "Mg 3.25 0.00 0.00 0.00", "O 1.10 2.06 2.06 0.05", "O 1.10 -2.06 -2.06 0.05"]}, "spin_on_all_atoms_by_element": {"HSE06": {"Mg": 0.04, "N": 0.76, "O": 0.22, "Ti": -0.02}, "DD-PBE0": {"Mg": 0.05, "N": 0.78, "O": 0.19, "Ti": -0.02}, "r²SCAN": {"Mg": 0.04, "N": 0.71, "O": 0.27, "Ti": -0.02}, "PBEsol": {"Mg": 0.04, "N": 0.59, "O": 0.39, "Ti": -0.02}}, "isotopes": {"¹⁴N": {"I": "1", "γ/2π_MHz/T": 3.078, "Q_barn": 0.02044, "natural_abundance_percent": 99.632, "tests_on_radicals": {"with s-like spin": {"all_electron_a_in_HSE06_MHz": 127, "VASP's_error_percent": {"HSE06": 2, "r²SCAN": 13, "PBEsol": 5}}, "with pure p spin": {"all_electron_a_in_HSE06_MHz": 26.2, "VASP's_error_percent": {"HSE06": 6, "r²SCAN": 67, "PBEsol": 22}}, "VASP's_error_in_b_in_HSE06_percent": 3}}, "⁴⁷Ti": {"I": "5/2", "γ/2π_MHz/T": -2.404, "Q_barn": 0.302, "natural_abundance_percent": 7.44, "tests_on_radicals": {"with pure d spin": {"all_electron_a_in_HSE06_MHz": 54.8, "VASP's_error_percent": {"HSE06": 21, "r²SCAN": -7}}, "with s-like spin": {"all_electron_a_in_HSE06_MHz": -40.1, "VASP's_error_percent": {"HSE06": -18, "r²SCAN": 28, "PBEsol": -20}}, "VASP's_error_in_b_in_HSE06_percent": 6}}, "¹⁷O": {"I": "5/2", "γ/2π_MHz/T": -5.774, "Q_barn": -0.0256, "natural_abundance_percent": 0.038, "tests_on_radicals": {"with s-like spin": {"all_electron_a_in_HSE06_MHz": -275, "VASP's_error_percent": {"HSE06": 3, "r²SCAN": 15, "PBEsol": 6}}, "with pure p spin": {"all_electron_a_in_HSE06_MHz": -58.8, "VASP's_error_percent": {"HSE06": 5, "r²SCAN": 69, "PBEsol": 19}}, "VASP's_error_in_b_in_HSE06_percent": 2}}, "²⁵Mg": {"I": "5/2", "γ/2π_MHz/T": -2.608, "Q_barn": 0.199, "natural_abundance_percent": 10.0, "tests_on_radicals": {"with s-like spin": {"all_electron_a_in_HSE06_MHz": -177, "VASP's_error_percent": {"HSE06": 0, "r²SCAN": -6, "PBEsol": 0}}, "VASP's_error_in_b_in_HSE06_percent": 1}}}, "about_the_shells": "No symmetry was imposed on the runs. The approximate point group has those of the crystal's operations that keep the nearby atoms within 0.07 Å (0.2 Å in a flexible network, if its bonds match), and the main spins and their couplings within 15%, in HSE06 or on a mesh if one was run. Spins and tensors are averaged over it, since the supercell and its k-point often have less symmetry than the defect. Where they split like nuclei by more than that, the group found is too low. A shell is the nuclei of one element that lie about as far from the defect's middle and whose principal values match within about 5% of the largest, by symmetry or by chance. Its values are their mean, and its place, neighbours and axis are those of one of them. Only the defect's own atoms, those with the most spin and the most strongly coupled are given, and none that lies nearly as close to the defect's image in the next cell. The values are for one frozen structure, whose spin can be gathered on fewer atoms than ESR finds. A real centre that hops or tunnels between like distortions shows their average, and one on another of the host's sites may differ.", "approximate_point_group": "C2v", "shells": [{"nucleus": "¹⁴N", "count": 1, "role": "the defect's own and the one with the most spin in HSE06", "place_Å": "1.00 0.00 0.00", "neighbours": "1 Ti at 2.00 Å and 5 Mg at 2.18 to 2.25 Å", "spin_on_each_atom": {"HSE06": 0.756, "DD-PBE0": 0.784, "r²SCAN": 0.711, "PBEsol": 0.591}, "spin_in_its_sphere_in_HSE06": {"s": 0.015, "p": 0.492}, "isotropic_a_MHz": {"HSE06": 12.9, "DD-PBE0": 13.8, "r²SCAN": 33.3, "PBEsol": 10.4}, "core's_part_of_a_in_HSE06_MHz": -34.8, "axial_b_MHz": {"HSE06": 34.2, "DD-PBE0": 35.1, "r²SCAN": 32.9, "PBEsol": 26.4}, "principal_values_in_HSE06_MHz": [81.2, -21.5, -20.9], "axis_of_b_in_HSE06": "0.00 0.71 0.71", "quadrupole_coupling_eQVzz/h_MHz": {"HSE06": 6.19, "DD-PBE0": 6.37, "r²SCAN": 5.83, "PBEsol": 4.86}, "η_in_HSE06": 0.05}, {"nucleus": "⁴⁷Ti", "count": 1, "role": "the defect's own", "place_Å": "-1.00 0.00 0.00", "from_the_nearest_atom_with_the_most_spin_Å": 2.0, "neighbours": "5 O at 1.98 to 2.01 Å and 1 N at 2.00 Å", "spin_on_each_atom": {"HSE06": -0.02, "DD-PBE0": -0.02, "r²SCAN": -0.023, "PBEsol": -0.016}, "spin_in_its_sphere_in_HSE06": {"s": -0.002, "p": -0.003, "d": -0.021}, "isotropic_a_MHz": {"HSE06": 4.93, "DD-PBE0": 5.39, "r²SCAN": 6.97, "PBEsol": 3.53}, "core's_part_of_a_in_HSE06_MHz": -1.42, "axial_b_MHz": {"HSE06": -0.19, "DD-PBE0": -0.2, "r²SCAN": -0.18, "PBEsol": -0.21}, "principal_values_in_HSE06_MHz": [5.16, 5.08, 4.54], "axis_of_b_in_HSE06": "0.00 0.71 0.71", "quadrupole_coupling_eQVzz/h_MHz": {"HSE06": -12.5, "DD-PBE0": -12.2, "r²SCAN": -13.2, "PBEsol": -15.4}, "η_in_HSE06": 0.31}, {"nucleus": "¹⁷O", "count": 2, "place_Å": "1.10 -2.06 -2.06", "from_the_nearest_atom_with_the_most_spin_Å": 2.91, "neighbours": "6 Mg at 2.09 to 2.16 Å", "spin_on_each_atom": {"HSE06": 0.054, "DD-PBE0": 0.047, "r²SCAN": 0.063, "PBEsol": 0.078}, "spin_in_its_sphere_in_HSE06": {"s": 0.002, "p": 0.048}, "isotropic_a_MHz": {"HSE06": -10.5, "DD-PBE0": -11.5, "r²SCAN": -13.2, "PBEsol": -6.31}, "core's_part_of_a_in_HSE06_MHz": 7.76, "axial_b_MHz": {"HSE06": -9.4, "DD-PBE0": -8.45, "r²SCAN": -10.9, "PBEsol": -12.4}, "principal_values_in_HSE06_MHz": [-29.3, -1.1, -1.1], "axis_of_b_in_HSE06": "0.00 0.71 0.71", "quadrupole_coupling_eQVzz/h_MHz": {"HSE06": -1.03, "DD-PBE0": -0.91, "r²SCAN": -1.17, "PBEsol": -1.38}, "η_in_HSE06": 0.25}, {"nucleus": "¹⁷O", "count": 4, "place_Å": "-1.00 -1.98 0.00", "from_the_nearest_atom_with_the_most_spin_Å": 2.81, "neighbours": "1 Ti at 1.98 Å and 5 Mg at 2.14 to 2.28 Å", "spin_on_each_atom": {"HSE06": 0.019, "DD-PBE0": 0.017, "r²SCAN": 0.021, "PBEsol": 0.024}, "spin_in_its_sphere_in_HSE06": {"p": 0.017}, "isotropic_a_MHz": {"HSE06": -2.73, "DD-PBE0": -3.1, "r²SCAN": -3.41, "PBEsol": -1.44}, "core's_part_of_a_in_HSE06_MHz": 2.8, "axial_b_MHz": {"HSE06": -3.66, "DD-PBE0": -3.43, "r²SCAN": -3.98, "PBEsol": -4.3}, "principal_values_in_HSE06_MHz": [-10.1, 1.01, 0.84], "axis_of_b_in_HSE06": "0.86 0.51 -0.02", "quadrupole_coupling_eQVzz/h_MHz": {"HSE06": -0.85, "DD-PBE0": -0.91, "r²SCAN": -0.77, "PBEsol": -0.64}, "η_in_HSE06": 0.31}, {"nucleus": "¹⁷O", "count": 4, "place_Å": "3.21 0.01 -2.10", "from_the_nearest_atom_with_the_most_spin_Å": 3.05, "neighbours": "6 Mg at 2.05 to 2.11 Å", "spin_on_each_atom": {"HSE06": 0.006, "DD-PBE0": 0.005, "r²SCAN": 0.008, "PBEsol": 0.012}, "spin_in_its_sphere_in_HSE06": {"p": 0.005}, "isotropic_a_MHz": {"HSE06": -0.21, "DD-PBE0": -0.32, "r²SCAN": -0.5, "PBEsol": 0.11}, "core's_part_of_a_in_HSE06_MHz": 0.91, "axial_b_MHz": {"HSE06": -1.39, "DD-PBE0": -1.25, "r²SCAN": -1.69, "PBEsol": -2.19}, "principal_values_in_HSE06_MHz": [-2.98, 1.18, 1.17], "axis_of_b_in_HSE06": "0.73 -0.02 -0.69", "quadrupole_coupling_eQVzz/h_MHz": {"HSE06": 0.17, "DD-PBE0": 0.17, "r²SCAN": 0.19, "PBEsol": 0.23}, "η_in_HSE06": 0.6}, {"nucleus": "¹⁷O", "count": 1, "place_Å": "-3.01 0.00 0.00", "from_the_nearest_atom_with_the_most_spin_Å": 4.01, "neighbours": "1 Ti at 2.01 Å and 5 Mg at 2.14 to 2.23 Å", "spin_on_each_atom": {"HSE06": -0.002, "DD-PBE0": -0.003, "r²SCAN": -0.002, "PBEsol": -0.001}, "spin_in_its_sphere_in_HSE06": {"p": -0.002}, "isotropic_a_MHz": {"HSE06": 2.17, "DD-PBE0": 2.33, "r²SCAN": 2.1, "PBEsol": 1.64}, "core's_part_of_a_in_HSE06_MHz": -0.28, "axial_b_MHz": {"HSE06": 0.23, "DD-PBE0": 0.23, "r²SCAN": 0.28, "PBEsol": 0.27}, "principal_values_in_HSE06_MHz": [2.62, 2.1, 1.79], "axis_of_b_in_HSE06": "1.00 0.00 0.00", "quadrupole_coupling_eQVzz/h_MHz": {"HSE06": -0.55, "DD-PBE0": -0.63, "r²SCAN": -0.4, "PBEsol": -0.19}, "η_in_HSE06": 0.1}, {"nucleus": "²⁵Mg", "count": 1, "place_Å": "3.25 0.00 0.00", "from_the_nearest_atom_with_the_most_spin_Å": 2.25, "neighbours": "5 O at 2.06 to 2.10 Å and 1 N at 2.25 Å", "spin_on_each_atom": {"HSE06": -0.003, "DD-PBE0": -0.003, "r²SCAN": -0.004, "PBEsol": -0.003}, "spin_in_its_sphere_in_HSE06": {"s": -0.001, "p": -0.001}, "isotropic_a_MHz": {"HSE06": 1.82, "DD-PBE0": 1.85, "r²SCAN": 1.81, "PBEsol": 1.71}, "axial_b_MHz": {"HSE06": -0.18, "DD-PBE0": -0.18, "r²SCAN": -0.13, "PBEsol": -0.14}, "principal_values_in_HSE06_MHz": [2.02, 1.98, 1.46], "axis_of_b_in_HSE06": "1.00 0.00 0.00", "quadrupole_coupling_eQVzz/h_MHz": {"HSE06": 1.29, "DD-PBE0": 1.41, "r²SCAN": 1.02, "PBEsol": 0.42}, "η_in_HSE06": 0.18}, {"nucleus": "²⁵Mg", "count": 4, "place_Å": "1.16 0.04 -2.18", "from_the_nearest_atom_with_the_most_spin_Å": 2.18, "neighbours": "5 O at 2.03 to 2.17 Å and 1 N at 2.18 Å", "spin_on_each_atom": {"HSE06": 0.012, "DD-PBE0": 0.013, "r²SCAN": 0.01, "PBEsol": 0.009}, "spin_in_its_sphere_in_HSE06": {"p": 0.002, "d": 0.002}, "isotropic_a_MHz": {"HSE06": 0.71, "DD-PBE0": 0.41, "r²SCAN": 0.93, "PBEsol": 0.88}, "axial_b_MHz": {"HSE06": -0.87, "DD-PBE0": -0.91, "r²SCAN": -0.81, "PBEsol": -0.63}, "principal_values_in_HSE06_MHz": [1.59, 1.58, -1.03], "axis_of_b_in_HSE06": "-0.05 -0.04 1.00", "quadrupole_coupling_eQVzz/h_MHz": {"HSE06": 1.98, "DD-PBE0": 1.91, "r²SCAN": 2.25, "PBEsol": 2.29}, "η_in_HSE06": 0.71}], "agreement_between_methods": {"about": "Each is against HSE06. The overlap is 1 − Σ|s − s′|/Σ(|s| + |s′|) over all atoms, and is 1 where their spins are the same. The counts and the mean are over the shells above that have a principal value of 5 MHz or more in HSE06, and the mean is of the changes' sizes, in the principal value whose axis lies nearest to that of HSE06's largest.", "DD-PBE0": {"overlap_of_the_atoms'_spins": 0.97, "shells_with_the_same_sign_of_a": "4 of 4", "same_strongest_shell": true, "mean_change_in_the_largest_principal_value_percent": 4}, "r²SCAN": {"overlap_of_the_atoms'_spins": 0.95, "shells_with_the_same_sign_of_a": "4 of 4", "same_strongest_shell": true, "mean_change_in_the_largest_principal_value_percent": 24}, "PBEsol": {"overlap_of_the_atoms'_spins": 0.83, "shells_with_the_same_sign_of_a": "4 of 4", "same_strongest_shell": true, "mean_change_in_the_largest_principal_value_percent": 14}}, "host_crystal": {"space_group": "Fm-3m", "primitive_cell_Å": ["2.1019 -2.1019 0.0000", "-2.1019 0.0000 -2.1019", "2.1019 2.1019 0.0000"], "supercell_matrix": [[1, 4, 5], [-1, -2, 3], [3, -2, -1]], "nearest_image_Å": 12.6}, "run_times": ["a rough start in PBEsol or PBEsol+U, an HSE06 relaxation, and the couplings in HSE06 and then in the three other methods, in VASP (160 atoms): 3,783 s on 16 vCPUs (Intel Xeon)."]}